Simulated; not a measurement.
{"formula": "TmPd2Si", "space_group": "Pnma", "property": "orbital make-up of the electronic states", "method": {"name": "r²SCAN, with Löwdin's projections of the states", "program": "our DFT code", "known_error": "In our tests on 61 crystals, our DFT code and VASP agreed within 0.05 eV on a centre and 1 point on a share nine times in ten, but another choice of orbitals often changes a share by 10 to 60% of itself, and typically moves a centre by 0.1 eV, or by 0.3 for an early metal's d and 0.7 for a metal's p."}, "notes": ["Our DFT code projects the states on free atoms' orbitals, made orthogonal by Löwdin's method, and our own script averages over energy, so counts and shares are approximate.", "A shell's centre is the mean energy of the middle 80% of its filled states, over all its element's atoms, and its marks are the means around their 10% and 90% points. Its count includes its share of the bonds, so a formally empty shell has one too.", "Energies are from the Fermi level, and states are counted down to −12 eV, or −17 for Tm 5d and Si 3p. A shell may have gaps between its marks, so its centre is a mean and needn't be a level. Weight in a distant band can pull a mark far out, and the centre too.", "Densities of states are of both spins, and are converged to about 5%, except beside narrow peaks and in dips. Those at the Fermi level are averaged over about 0.1 eV, so beside a steep edge they take in its tail.", "The rest of the states lies in shells that aren't named, such as most elements' outer s, or in no orbital, as between the atoms. Most metals' empty p shells aren't projected on, so their neighbours' counts and shares take in part of that weight.", "The d shell of Tm is wide enough to take in part of the neighbours' states, so its weight in the filled states and at the Fermi level can be too high.", "The remaining notes are on the crystal's structure and ground state.", "Tm is calculated as trivalent, with its 4f electrons held in the core, so their moment and levels are left out. Its PAW file is pslibrary's, regenerated with an added f projector that was set by agreement with VASP."], "structure": {"cell": {"a": 7.203, "b": 6.929, "c": 5.457}, "sites": [["Tm", "4c", 0.0272, 0.25, 0.1425], ["Pd", "8d", 0.1791, 0.0514, 0.5929], ["Si", "4c", 0.3781, 0.25, 0.8588]], "relaxed_in": "r²SCAN", "starting_structure": "a calculated one from the Materials Project"}, "values": {"filled_shells": {"Tm 5d": {"electrons_per_atom": 2.0, "centre_eV": -3.01, "lower_mark_eV": -7.0, "upper_mark_eV": -0.5}, "Pd 4d": {"electrons_per_atom": 9.3, "centre_eV": -3.82, "lower_mark_eV": -5.5, "upper_mark_eV": -2.2}, "Si 3p": {"electrons_per_atom": 3.0, "centre_eV": -3.73, "lower_mark_eV": -6.1, "upper_mark_eV": -0.8}}, "states_at_the_fermi_level_per_eV_per_atom": 0.31, "mean_states_per_eV_per_atom_in_ranges_from_the_fermi_level": {"−1.5 to 0 eV": 0.41, "−0.3 to 0 eV": 0.31, "0 to 0.3 eV": 0.41, "0 to 1.5 eV": 0.42}, "shares_at_the_fermi_level_percent": {"Tm 5d": 33, "Si 3p": 25, "Pd 4d": 23, "the rest": 19}, "states_at_the_fermi_level_per_eV_per_atom_of_its_element": {"Tm 5d": 0.4, "Pd 4d": 0.14, "Si 3p": 0.31}}, "ground_state": {"method": "r²SCAN", "program": "our DFT code", "energy_above_hull_meV_per_atom": 0, "magnetic_order_without_4f_moments": "none"}, "notes_on_the_results": {"notes": ["Within 1.5 eV of the Fermi level the density of states, per eV and atom and averaged over about 0.1 eV, is highest (0.51) at −0.70 eV. Within 1.5 eV of the Fermi level it is lowest (0.29) at −0.05 eV."]}, "run_times": {"this_property": ["Our DFT code, r²SCAN single point with density of states (16 atoms, 175 k-points, 1,080-point k-mesh for the density of states): 50 s on 16 vCPUs (AMD EPYC)."]}}